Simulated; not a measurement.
{"formula": "Rb3BeCl5", "space_group": "I4/mcm", "property": "electric field gradients and quadrupole couplings", "method": {"name": "r²SCAN+rVV10", "program": "dft", "known_error": "In our tests on 74 crystals, 83 quadrupole couplings of various elements lay typically 10% from the measured ones, and within 25% four times in five, though small ones can be far off."}, "notes": ["The gradients are for atoms at rest. Vzz is the tensor's principal value of largest size. A coupling is the size of eQVzz/h, for the isotope's tabulated quadrupole moment Q (Stone, IAEA, INDC(NDS)-0833, 2021). A site's number counts its element's sites in the structure's order.", "The remaining notes are on the crystal's structure and ground state.", "The gap of a halide in r²SCAN+rVV10 is typically 25 to 35% too narrow, by our tests."], "structure": {"cell": {"a": 8.672, "c": 13.314}, "sites": [["Rb", "4a", 0, 0, 0.25], ["Rb", "8h", 0.1654, 0.6654, 0], ["Be", "4b", 0, 0.5, 0.25], ["Cl", "4c", 0, 0, 0], ["Cl", "16l", 0.1342, 0.6342, 0.3391]], "relaxed_in": "r²SCAN+rVV10", "starting_structure": "a calculated one from the Alexandria database"}, "values": {"sites": {"Rb1": {"Vzz_1e21_V_per_m2": -3.03, "asymmetry": 0.0, "isotope": "87Rb", "quadrupole_coupling_size_MHz": 9.77, "highest_NQR_line_MHz": 4.89}, "Rb2": {"Vzz_1e21_V_per_m2": -3.83, "asymmetry": 0.17, "isotope": "87Rb", "quadrupole_coupling_size_MHz": 12.4, "highest_NQR_line_MHz": 6.21}, "Be": {"Vzz_1e21_V_per_m2": -0.014, "asymmetry": 0.0, "isotope": "9Be", "quadrupole_coupling_size_MHz": 0.018, "highest_NQR_line_MHz": 0.009}, "Cl1": {"Vzz_1e21_V_per_m2": 0.43, "asymmetry": 0.0, "Vzz_axis": "along c (towards a neighbouring Rb)", "isotope": "35Cl", "quadrupole_coupling_size_MHz": 0.857, "highest_NQR_line_MHz": 0.429}, "Cl2": {"Vzz_1e21_V_per_m2": 8.26, "asymmetry": 0.09, "Vzz_axis": "towards a neighbouring Be", "isotope": "35Cl", "quadrupole_coupling_size_MHz": 16.3, "highest_NQR_line_MHz": 8.17}}}, "ground_state": {"method": "r²SCAN+rVV10", "program": "dft", "energy_above_hull_meV_per_atom": 0, "magnetic_order": "none"}, "notes_on_the_results": {"notes": ["By Löwdin's projections, Cl1's p orbital along the axis of Vzz holds 1.94 electrons, and the two across it 1.94 each on average; Cl2's p orbital along the axis of Vzz holds 1.73 electrons, and the two across it 1.92 each on average. These counts move charge from anions to cations, so they compare only between sites with like neighbours, and to about 0.03 electron. In our tests an imbalance of under 0.2 electron followed the gradient poorly."]}, "run_times": {"this_property": ["r²SCAN+rVV10 single point with electric field gradients (18 atoms, 75 k-points): 26 s on 4 vCPUs (Intel Xeon).", "r²SCAN+rVV10 single point (18 atoms, 75 k-points): 25 s on 4 vCPUs (Intel Xeon).", "Together these used 3.4 vCPU-minutes."]}}